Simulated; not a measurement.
{"material": "amorphous SiO₂/largely crystalline HfO₂ with an oxide layer of 50% Hg and 50% Sc", "family": "dipole layers between amorphous silica and largely crystalline hafnia", "design": {"dopant": "Sc", "codopant": "Hg", "share": 50}, "added_cations_1e14_per_cm2": {"Hg": 3.63, "Sc": 3.63}, "method": "Learned potentials made this structure. NEP89 quenched the two films, and PET-MAD relaxed them, and then, with every mass set to 25 u, melted the middle of the stack at 5000 K, held it at 3200 K for 4.5 ps, cooled it to 1400 K in 9 ps and then to 100 K, and relaxed it. r²SCAN at 500 eV (PAW, Γ point, dipole correction) then relaxed it for up to 12 steps, towards 0.12 eV/Å. Atoms tagged 0 stayed where the potentials put them, and those tagged 2 moved as one body. The undoped stacks' and crystalline oxides' values were calculated beforehand in the DFT code, with the same PAW files. A threshold shift is the vacuum step of a blank, which is the same stack with a layer of HfO₂, less this stack's.", "check_against_measurements": "This method missed its check: for six elements, differences between mean shifts were 0.32 V off, where 0.25 was allowed and predicting no change gives 0.44. That supports a large change's direction, and not its size. The other quantities are unchecked. No measured shift was compared for Hg. Measured with Sc alone, in other stacks: −0.05 V for a whole film of its oxide, with fixed charge taken out (Adachi et al., ECS Transactions 11(4), 157, 2007).", "limits": "There is no silicon channel, gate metal or fixed charge, and the layer was put at the interface by hand. The potentials have no explicit long-range electrostatics. PET-MAD's energies favour large dipoles more than r²SCAN's do, so it probably exaggerates differences between layers. The slab's free faces can set its gap. The melt's height is fixed by an assumed volume for each oxide, which the added thickness mostly repeats.", "note": "This is one small glass. Its step scatters from glass to glass by 0.6 to 1.2 V, depending on the layer, so only the mean of many is a prediction. A state's shares are as the DFT code divides it among the atoms, and another division would give other shares.", "zero_of_the_shifts": "The blank only adds HfO₂ to HfO₂, which should shift nothing, yet its vacuum step lies 0.26 ± 0.05 V from that of the stack with no layer, for an unknown cause. So the zero of these shifts is unsure by about that much, and those from the blank were mostly more negative than the measured ones.", "r2SCAN": {"vacuum_step_hafnia_less_silica_eV": -1.366, "slab_gap_eV": 2.412, "highest_filled_state_shares": {"O": 0.95, "Si": 0.0, "Hf": 0.04, "Hg": 0.0, "Sc": 0.0}, "lowest_empty_state_shares": {"O": 0.47, "Si": 0.01, "Hf": 0.04, "Hg": 0.47, "Sc": 0.01}, "threshold_shift_V": 0.592, "largest_force_left_eV_per_angstrom": 0.788, "dopants": {"Hg": {"effective_coordination_number": 2.52, "oxygen_bond_angstrom": 2.091, "share_of_its_oxygens_on_Si": 0.5, "share_of_its_oxygens_on_Hf": 0.5}, "Sc": {"effective_coordination_number": 4.22, "oxygen_bond_angstrom": 2.043, "share_of_its_oxygens_on_Si": 0.27, "share_of_its_oxygens_on_Hf": 0.67}}, "Si_O_Si_bridges": 42, "oxygens_on_one_Si": 12, "O_O_bonds": 0}, "structure_from_the_learned_potentials": {"cell_angstrom": [10.5, 10.5, 29.0], "elements": "O O O O O O Si O O O O Si O Si O O O O O O Si Si O O O Si O O Si Si O O Si O O O Si Si O O O Si O Si O Si O O O O O Si Si Si O O Si Si O Si O Si O Si O O O Si O O O Si O O O Hf O O O Hf Hf Hf O O O Hf Hf O O O O O O O O O O O Hf O O Hf O Hf O Hf O O Hf Hf O O Hf O O Hf Hf Hf O O O O O Hf Hf Hf O O O O O O Hf O O O Hf Hf O O Hf Hf O O Hg O O O O Hg O O Hg Sc O Sc Hg O Sc O O Sc", "tags": "100011010110110101000100011010111101001101001011100110001101101100100010121122221211212212122221111112212112212121122112222121111212211211122212111111111111111111", "positions_angstrom": [[2.309, 3.121, 12.714], [0.661, 9.747, 8.286], [6.392, 0.08, 6.021], [7.056, 6.276, 7.911], [9.044, 1.15, 11.814], [6.53, 4.481, 9.766], [3.548, 4.322, 8.533], [9.792, 9.368, 12.52], [1.014, 5.761, 5.663], [2.316, 8.181, 9.747], [5.547, 8.1, 13.331], [2.032, 4.522, 5.962], [2.394, 7.59, 17.512], [6.957, 9.581, 10.017], [0.21, 8.219, 6.168], [8.784, 2.321, 9.631], [8.786, 9.761, 7.011], [3.586, 5.628, 9.52], [6.623, 9.384, 8.435], [3.448, 2.837, 9.18], [7.683, 5.137, 8.842], [4.528, 8.589, 14.542], [4.848, 4.446, 7.564], [6.923, 8.059, 6.086], [3.56, 4.6, 5.31], [10.283, 6.343, 9.687], [5.173, 3.481, 11.946], [0.083, 6.417, 8.074], [1.756, 9.718, 9.483], [8.781, 2.547, 8.035], [8.588, 9.745, 10.154], [4.469, 1.475, 16.919], [2.571, 6.624, 10.356], [3.968, 7.229, 15.268], [0.452, 0.403, 5.908], [10.369, 3.312, 11.705], [10.4, 6.648, 6.464], [6.131, 1.59, 6.588], [1.17, 5.751, 10.262], [8.043, 7.476, 12.608], [1.228, 3.154, 5.513], [0.744, 3.01, 13.074], [7.602, 1.926, 7.148], [0.953, 1.858, 6.474], [10.062, 7.589, 10.722], [5.069, 4.354, 5.957], [8.85, 5.613, 9.882], [6.387, 8.254, 10.794], [7.768, 3.542, 11.821], [2.431, 1.623, 7.084], [10.278, 2.245, 7.528], [9.718, 10.309, 11.207], [8.973, 2.647, 11.221], [3.51, 1.493, 8.276], [5.62, 2.829, 5.637], [5.017, 1.381, 7.742], [6.487, 7.416, 12.182], [6.391, 4.337, 11.397], [8.871, 6.285, 5.978], [3.172, 6.524, 16.483], [0.775, 10.373, 10.642], [7.275, 6.494, 6.319], [6.202, 5.844, 11.987], [9.6, 7.783, 12.281], [2.263, 4.556, 7.574], [8.531, 4.134, 7.903], [6.19, 0.389, 10.557], [10.399, 9.663, 6.84], [6.222, 5.468, 5.564], [3.064, 0.186, 9.085], [3.057, 6.764, 11.882], [7.186, 9.444, 6.9], [9.731, 2.576, 18.834], [4.347, 10.228, 23.678], [2.392, 2.55, 15.598], [9.64, 0.51, 19.328], [9.583, 2.581, 21.676], [7.843, 7.788, 23.632], [7.849, 10.23, 23.68], [6.094, 3.829, 23.26], [6.287, 2.266, 19.401], [7.846, 1.17, 22.155], [2.08, 5.523, 15.838], [5.958, 7.487, 18.177], [4.344, 2.535, 23.627], [3.843, 3.522, 16.892], [4.349, 6.415, 22.154], [9.596, 0.051, 21.866], [0.351, 9.607, 15.32], [4.343, 4.978, 23.686], [0.454, 9.187, 19.288], [2.589, 2.575, 21.675], [0.849, 4.975, 23.69], [9.591, 7.829, 21.674], [6.098, 0.052, 21.863], [8.334, 9.217, 19.427], [0.9, 6.554, 20.009], [9.618, 2.71, 16.081], [2.768, 7.406, 19.567], [7.144, 2.092, 17.53], [9.929, 0.255, 17.376], [6.098, 9.08, 23.252], [6.092, 2.578, 21.672], [6.005, 5.446, 18.721], [7.844, 4.98, 23.69], [9.618, 7.574, 19.413], [9.915, 7.649, 17.457], [0.839, 2.533, 23.63], [9.593, 3.83, 23.264], [6.412, 8.642, 19.625], [6.098, 5.299, 21.87], [4.418, 1.38, 20.002], [7.846, 6.418, 22.16], [4.307, 6.307, 20.05], [7.851, 0.44, 15.092], [2.6, 9.077, 23.253], [0.85, 6.412, 22.157], [8.476, 3.706, 17.603], [1.98, 3.509, 17.949], [2.605, 7.824, 21.668], [7.838, 2.536, 23.633], [4.353, 7.786, 23.626], [9.597, 5.303, 21.878], [0.774, 9.166, 17.181], [4.346, 1.166, 22.152], [0.792, 3.917, 16.195], [4.116, 5.631, 17.444], [7.846, 1.162, 20.112], [0.916, 1.221, 20.062], [0.854, 7.783, 23.624], [4.037, 8.981, 19.609], [2.597, 5.297, 21.868], [9.597, 9.081, 23.258], [0.492, 4.268, 14.137], [5.969, 10.302, 18.37], [0.847, 10.224, 23.683], [9.722, 0.803, 15.294], [3.987, 0.156, 18.532], [10.082, 4.9, 17.418], [2.594, 0.049, 21.864], [0.845, 1.165, 22.157], [2.595, 3.828, 23.26], [2.472, 10.33, 17.212], [6.098, 7.827, 21.668], [7.042, 7.565, 16.196], [7.12, 5.162, 17.134], [5.382, 9.389, 15.697], [10.446, 6.949, 13.361], [7.36, 3.988, 19.424], [9.391, 7.237, 15.205], [7.721, 6.734, 19.959], [4.741, 1.387, 14.157], [1.897, 5.726, 13.225], [3.142, 0.657, 15.365], [3.318, 9.552, 14.15], [4.092, 3.236, 13.589], [5.482, 0.744, 12.379], [4.97, 3.649, 18.623], [6.349, 0.612, 16.321], [4.674, 4.07, 15.236], [0.303, 1.645, 13.811], [0.926, 3.131, 19.555]]}, "structure_after_r2SCAN": {"cell_angstrom": [10.5, 10.5, 29.0], "elements": "O O O O O O Si O O O O Si O Si O O O O O O Si Si O O O Si O O Si Si O O Si O O O Si Si O O O Si O Si O Si O O O O O Si Si Si O O Si Si O Si O Si O Si O O O Si O O O Si O O O Hf O O O Hf Hf Hf O O O Hf Hf O O O O O O O O O O O Hf O O Hf O Hf O Hf O O Hf Hf O O Hf O O Hf Hf Hf O O O O O Hf Hf Hf O O O O O O Hf O O O Hf Hf O O Hf Hf O O Hg O O O O Hg O O Hg Sc O Sc Hg O Sc O O Sc", "tags": "100011010110110101000100011010111101001101001011100110001101101100100010121122221211212212122221111112212112212121122112222121111212211211122212111111111111111111", "positions_angstrom": [[2.84, 2.775, 12.436], [0.661, 9.747, 8.286], [6.392, 0.08, 6.021], [7.056, 6.276, 7.911], [9.187, 1.079, 11.849], [6.636, 4.361, 9.804], [3.548, 4.322, 8.533], [9.872, 9.301, 12.584], [1.014, 5.761, 5.663], [2.343, 8.168, 9.649], [5.559, 7.923, 12.955], [2.032, 4.522, 5.962], [2.609, 7.592, 17.128], [7.075, 9.411, 9.987], [0.21, 8.219, 6.168], [8.837, 2.213, 9.612], [8.786, 9.761, 7.011], [3.625, 5.638, 9.493], [6.623, 9.384, 8.435], [3.448, 2.837, 9.18], [7.683, 5.137, 8.842], [4.897, 8.311, 14.372], [4.848, 4.446, 7.564], [6.923, 8.059, 6.086], [3.56, 4.6, 5.31], [10.297, 6.349, 9.677], [5.674, 3.208, 12.129], [0.083, 6.417, 8.074], [1.788, 9.704, 9.444], [8.781, 2.547, 8.035], [8.684, 9.698, 10.158], [4.688, 1.356, 16.845], [2.598, 6.649, 10.262], [4.258, 6.968, 15.058], [0.452, 0.403, 5.908], [10.801, 2.976, 11.417], [10.4, 6.648, 6.464], [6.131, 1.59, 6.588], [1.2, 5.751, 10.219], [8.141, 7.424, 12.746], [1.228, 3.154, 5.513], [1.27, 2.675, 12.725], [7.602, 1.926, 7.148], [0.953, 1.858, 6.474], [10.102, 7.567, 10.765], [5.069, 4.354, 5.957], [8.851, 5.656, 9.864], [6.742, 7.926, 10.601], [8.227, 3.583, 11.778], [2.431, 1.623, 7.084], [10.278, 2.245, 7.528], [9.812, 10.211, 11.222], [9.267, 2.533, 11.14], [3.51, 1.493, 8.276], [5.62, 2.829, 5.637], [5.017, 1.381, 7.742], [6.697, 7.223, 12.052], [6.73, 4.162, 11.428], [8.871, 6.285, 5.978], [3.263, 6.396, 16.195], [0.854, 10.283, 10.672], [7.275, 6.494, 6.319], [6.464, 5.641, 12.04], [9.681, 7.704, 12.336], [2.263, 4.556, 7.574], [8.531, 4.134, 7.903], [6.191, 0.062, 10.657], [10.399, 9.663, 6.84], [6.222, 5.468, 5.564], [3.064, 0.186, 9.085], [3.093, 6.815, 11.783], [7.186, 9.444, 6.9], [10.157, 2.403, 18.381], [4.878, 9.993, 23.316], [2.886, 2.565, 15.275], [10.049, 0.303, 18.961], [10.115, 2.346, 21.314], [8.375, 7.553, 23.27], [8.38, 9.995, 23.318], [6.626, 3.594, 22.898], [6.69, 1.98, 19.0], [8.377, 0.935, 21.793], [2.132, 5.503, 15.501], [6.509, 7.236, 18.034], [4.876, 2.3, 23.265], [4.201, 3.44, 16.89], [4.881, 6.18, 21.792], [10.128, -0.184, 21.504], [0.829, 9.491, 14.995], [4.875, 4.743, 23.324], [0.762, 9.066, 18.944], [3.121, 2.34, 21.313], [1.381, 4.74, 23.328], [10.123, 7.594, 21.313], [6.63, -0.183, 21.501], [8.712, 8.998, 19.188], [1.404, 6.346, 19.602], [10.028, 2.426, 15.678], [3.332, 6.956, 19.069], [7.426, 1.926, 17.059], [10.114, 0.026, 16.988], [6.63, 8.845, 22.89], [6.624, 2.343, 21.31], [6.682, 5.293, 18.787], [8.376, 4.745, 23.328], [10.068, 7.403, 19.17], [10.179, 7.477, 17.155], [1.371, 2.298, 23.269], [10.125, 3.595, 22.903], [6.764, 8.606, 19.324], [6.629, 5.064, 21.508], [4.857, 1.21, 19.704], [8.378, 6.183, 21.798], [4.94, 6.028, 19.76], [8.109, 0.3, 14.748], [3.131, 8.842, 22.891], [1.382, 6.177, 21.796], [8.843, 3.421, 17.172], [2.255, 3.394, 17.652], [3.137, 7.589, 21.306], [8.37, 2.302, 23.271], [4.885, 7.551, 23.264], [10.129, 5.068, 21.516], [1.08, 9.041, 16.86], [4.877, 0.931, 21.791], [1.165, 3.65, 15.812], [3.964, 5.634, 17.469], [8.283, 0.968, 19.723], [1.369, 1.037, 19.667], [1.386, 7.548, 23.262], [4.405, 8.667, 19.171], [3.129, 5.062, 21.506], [10.128, 8.846, 22.896], [0.945, 3.973, 13.748], [6.265, 10.189, 18.084], [1.379, 9.989, 23.321], [10.028, 0.527, 14.868], [4.218, -0.021, 18.344], [10.294, 4.754, 16.775], [3.126, -0.186, 21.502], [1.377, 0.93, 21.795], [3.127, 3.594, 22.898], [2.654, 10.324, 17.046], [6.63, 7.592, 21.306], [7.015, 6.85, 15.818], [7.485, 5.055, 16.844], [6.117, 8.76, 15.359], [10.549, 6.729, 13.27], [7.923, 3.673, 19.023], [10.172, 6.595, 15.248], [8.327, 6.342, 19.67], [5.242, 1.236, 14.337], [2.124, 5.526, 12.925], [3.288, 0.586, 15.263], [3.819, 9.457, 14.277], [4.433, 3.083, 13.67], [5.834, 0.559, 12.513], [5.471, 3.614, 18.451], [6.585, 0.453, 15.904], [4.968, 4.133, 15.257], [0.855, 1.356, 13.551], [1.234, 2.949, 19.32]]}, "run_times": ["melt and quench of 2 cells with the learned potential PET-MAD, 64 runs (162 atoms): 2,800 to 8,957 s each on 4 vCPUs (AMD EPYC, Intel Xeon).", "r²SCAN relaxation, 122 runs (162 atoms): 133 to 1,452 s each on 16 vCPUs (AMD EPYC, Intel Xeon).", "HSE06 single point, 2 runs (162 atoms): 422 to 810 s each on 16 vCPUs (AMD EPYC, Intel Xeon)."]}